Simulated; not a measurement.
{"formula": "Pd2ZrIn", "space_group": "Fm-3m", "property": "relaxed structure and ground state", "method": {"name": "MS2", "program": "VASP 6.6.1", "in_general": "The crystal is relaxed with density functional theory in VASP, a plane-wave PAW code, using MS2, a meta-GGA functional, with spin. DFT starts from a learned potential's guess (PET-MAD or PET-OMat) where that lies near the starting structure, and from the starting structure too where the guess goes far. A few collinear magnetic orders are tried wherever a moment survives, and the relaxation keeps the starting symmetry unless such an order lowers it. All this is at 0 K, for perfectly ordered crystals, without zero-point energy, spin–orbit coupling, a Hubbard U or long-range dispersion forces. VASP gives the energies, forces and stresses, and our own optimiser moves the atoms and the cell, with the stress corrected for the finite cutoff. In our tests, runs on one structure settled in states up to 0.17 eV per atom apart, and volumes were up to 8% too small."}, "structure": {"cell": {"a": 6.55}, "sites": [["Pd", "8c", 0.25, 0.25, 0.25], ["Zr", "4a", 0, 0, 0], ["In", "4b", 0.5, 0.5, 0.5]], "relaxed_in": "MS2", "starting_structure": "a calculated one from the Materials Cloud three-dimensional crystals database, as copied in the data set Massive Atomic Diversity", "before_relaxation": {"space_group": "Fm-3m", "cell": {"a": 6.531}, "sites": [["Pd", "8c", 0.25, 0.25, 0.25], ["Zr", "4a", 0, 0, 0], ["In", "4b", 0.5, 0.5, 0.5]]}}, "values": {"volume_Å3_per_atom": 17.56, "density_g_per_cm3": 9.9, "formation_energy_eV_per_atom": -0.731, "band_gap_eV": 0.0, "magnetic_order": "none"}, "notes_on_the_results": {"notes": ["Relaxed Pd₂ZrIn: space group Fm-3m, 4 atoms in the primitive cell, 17.56 Å³ per atom, 9.90 g/cm³", "Neighbours: Pd has 4 In at 2.84 Å, 4 Zr at 2.84 Å and 6 Pd at 3.27 Å. Zr has 8 Pd at 2.84 Å and 6 In at 3.27 Å. In has 8 Pd at 2.84 Å and 6 Zr at 3.27 Å.", "Formation energy: −0.731 eV per atom, from fcc Pd (space group Fm-3m, ferromagnetic in MS2, unlike the real metal), hcp Zr (space group P6_3/mmc) and tetragonal In (space group I4/mmm).", "Magnetism: no moments. No lower state came from starting with parallel spins.", "Band gap (MS2): none, so it is a metal. The density of states at the Fermi level, averaged over about 0.1 eV, is 0.67 per eV per atom."]}, "run_times": {"this_calculation": ["VASP, MS2 single point, 3 runs (4 atoms, light settings): from 60 s (7×7×7 k-mesh) to 1.9 min (7×7×7 k-mesh, spin-polarised) on 4 vCPUs (AMD EPYC), summing to 4.0 min.", "The learned potential PET-OMat, finite-difference Hessian to precondition DFT's relaxation, 2 runs (4 atoms): 10 to 13 s each on 4 vCPUs.", "VASP, MS2 relaxation (4 atoms, 7×7×7 k-mesh, 3 steps): 2.5 min on 4 vCPUs (AMD EPYC).", "VASP, MS2 relaxation (4 atoms, 12×12×12 k-mesh, 3 steps): 3.8 min on 16 vCPUs (AMD EPYC).", "VASP, MS2 single point with band energies (4 atoms, 9×9×9 k-mesh, bands at 72 k-points): 4.0 min on 4 vCPUs (AMD EPYC).", "Together these used 1.7 vCPU-hours."]}}